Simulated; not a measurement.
{"formula": "Cs2PO3F", "space_group": "Pnma", "property": "spin–orbit splittings at the band edges", "method": {"name": "r²SCAN with spin–orbit coupling", "program": "dft", "known_error": "In our tests on 11 semiconductors with no atom heavier than tellurium, r²SCAN's split-off energies were typically 5% under the measured ones (in Carrier and Wei, arXiv:cond-mat/0403409), while its gaps are usually too narrow, and its spin splittings have had only one test against measurement (Sakano et al., arXiv:1205.3005)."}, "notes": ["The bands, and so the gap, were made self-consistent with spin–orbit coupling, with no atom moved.", "The crystal has an inversion, which with time reversal keeps every level twofold, so no band's spins are split.", "The remaining notes are on the crystal's structure and ground state.", "The gap in r²SCAN is typically 20 to 30% too narrow, by our tests."], "structure": {"cell": {"a": 8.353, "b": 6.374, "c": 11.019}, "sites": [["Cs", "4c", 0.0023, 0.25, 0.213], ["Cs", "4c", 0.3281, 0.25, 0.9167], ["P", "4c", 0.2523, 0.25, 0.5835], ["O", "4c", 0.2021, 0.25, 0.4516], ["O", "8d", 0.2156, 0.0499, 0.6514], ["F", "4c", 0.4498, 0.25, 0.5767]], "relaxed_in": "r²SCAN", "starting_structure": "a measured one from the Crystallography Open Database"}, "values": {"r²SCAN_gap_without_the_coupling_eV": 5.28, "r²SCAN_gap_with_the_coupling_eV": 5.29, "valence_top_at": "Γ", "conduction_bottom_at": "Γ", "valence_spin_splitting_meV": 0, "valence_spin_splitting_coefficient_α_eV_Å": 0, "conduction_spin_splitting_meV": 0, "conduction_spin_splitting_coefficient_α_eV_Å": 0}, "ground_state": {"method": "r²SCAN", "program": "dft", "energy_above_hull_meV_per_atom": 0, "magnetic_order": "none"}, "notes_on_the_results": {"notes": ["Without the coupling, neither edge is a threefold level that lies clear of the other bands, so no split-off energy is given."]}, "run_times": {"this_property": ["r²SCAN+SOC single point with band energies (28 atoms, 18 k-points, with a search for the band edges over many further k-points): 29 s on 16 vCPUs (AMD EPYC)."]}}